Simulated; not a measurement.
{"formula": "Cs2W3O9(TeO3)", "space_group": "P6_3", "property": "the elastic constants, and the bulk, shear and Young's moduli", "method": {"name": "small strains, starting from the crystal as relaxed in PBE+U (U = 6.2 eV on W)", "program": "our DFT code", "run_in": "PBE+U", "as_run": ["Our DFT code strained the relaxed crystal, in PBE+U."], "by_quantity": ["bulk modulus: PBE+U, Hill's mean"], "in_general": "The cell is strained slightly along each independent direction, its atoms are relaxed, and the elastic constants are read from the stresses, in the ground state's own method and magnetic order. The moduli are Hill's means for a dense polycrystal at 0 K. They say how a perfect crystal gives at first, and nothing of when it yields or breaks. Our DFT code, VASP or ABINIT gives the forces and stresses, and our own scripts fit the constants to them. Outside our DFT code they also relax the atoms, and they correct VASP's stress for its cutoff."}, "notes": ["Our DFT code strained the relaxed crystal, in PBE+U."], "caution": "Some of these results are doubtful; see the notes after them.", "values": {"bulk_modulus_in_GPa": 47, "shear_modulus_in_GPa": 24, "Young's_modulus_in_GPa": 63}, "structure": {"cell": {"a": 7.392, "c": 12.997}, "sites": [["Cs", "2b", "1/3", "2/3", 0], ["Cs", "2b", "1/3", "2/3", 0.3677], ["W", "6c", 0.1541, 0.3375, 0.6715], ["Te", "2a", 0, 0, 0.441], ["O", "6c", 0.0904, 0.5473, 0.637], ["O", "6c", 0.1218, 0.2468, 0.177], ["O", "6c", 0.1305, 0.8657, 0.5088], ["O", "6c", 0.1905, 0.3823, 0.8045]], "relaxed_in": "PBE+U (U = 6.2 eV on W)", "starting_structure": "a measured one from the Crystallography Open Database"}, "notes_on_the_results": {"notes": ["Elastic constants in GPa (atoms relaxed under strains of about 1%, x along a and y in the plane of a and b): C₁₁ = 150, C₁₂ = 57.5, C₁₃ = 21.4, C₃₃ = 36.7, C₄₄ = 12.2.", "A polycrystal, by Hill's mean: bulk modulus 47.0 GPa, shear modulus 24.5 GPa, Young's modulus 62.5 GPa, Poisson's ratio 0.28. The crystal is so anisotropic that the mean is only a rough guide, since Reuss's and Voigt's bounds put the bulk modulus between 34.3 and 59.6 GPa and the shear modulus between 19.1 and 29.8 GPa."]}, "run_times": {"this_calculation": ["Our DFT code, PBE+U relaxation in a fixed cell for the elastic constants, 5 runs (36 atoms, 48 k-points): from 20 s (2 steps) to 2.1 min (7 steps) on 16 vCPUs, summing to 5.8 min."]}}